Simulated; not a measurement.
{"formula": "Cu2MgSnSe4", "space_group": "I-4", "property": "point defect", "of": {"defect": "Al on Sn's site"}, "method": {"name": "HSE06 supercell at one k-point, with the atoms held where r²SCAN left them after a search in PBEsol, and corrected for its size", "program": "VASP 6.6.1, with our DFT code for the band gap and the permittivities, our DFT code for the step to the valence-band top, and pydefect 0.10.1 for the correction", "known_error": "Only two deep acceptors' levels were checked, which were 0.06 and 0.13 eV deeper than measured. Any check of this hybrid's levels against measurement, here or in the notes, used r²SCAN's step from the supercell's highest filled level to the valence-band top. None was repeated with the hybrid's own step, which is used here. That step is calculated in our DFT code, and is taken to be the same in VASP."}, "notes": ["Charges from +1 to −1 were calculated, in a supercell of 48 atoms whose images lie 10.8 Å apart. There, at one mean-value k-point, away from Γ, VASP relaxed eight defect structures with PBEsol, and then, with r²SCAN, the best at each charge that the defect held. A relaxation stops, often at its first step in the second functional, once it is predicted to gain under 4 meV more in the first or 8 meV in the second, and that gain is counted. One that runs out of steps may have up to 50 meV left. The size correction (after Kumagai and Oba) uses a static permittivity of 12.0 to 12.1 by axis, from our DFT code's perturbation theory with r²SCAN. That functional gives this crystal a direct gap of only 0.27 eV, so the permittivity is a rough one, from a coarse k-mesh that avoids the points of high symmetry.", "Only the nearest neighbours are listed, so longer bonds may be left out.", "A shallow level's depth isn't the hybrid's own, since the model takes its mass and permittivity from the study in r²SCAN.", "The remaining notes are on the crystal's structure and ground state.", "r²SCAN puts Cu's and Ag's filled d levels too high, so such a compound's gap is typically 0.6 to 1.1 eV too narrow, and can close."], "values": {"host_band_gap_eV": 0.97, "stable_charges": [0, -1], "transition_levels": [{"charges": "0/-1", "above_valence_band_eV": 0.05, "below_conduction_band_eV": 0.92, "kind": "shallow acceptor"}]}, "structure": {"cell": {"a": 5.754, "c": 11.597}, "sites": [["Cu", "2a", 0, 0, 0], ["Cu", "2c", 0, 0.5, 0.25], ["Mg", "2b", 0, 0, 0.5], ["Sn", "2d", 0, 0.5, 0.75], ["Se", "8g", 0.2267, 0.25, 0.1239]], "relaxed_in": "r²SCAN", "starting_structure": "a calculated one from the Open Quantum Materials Database"}, "ground_state": {"method": "r²SCAN", "program": "our DFT code", "energy_above_hull_meV_per_atom": 21, "magnetic_order": "none"}, "notes_on_the_results": {"notes": ["VASP then ran HSE06 on two of the defect's structures and on the perfect cell, with the atoms held. Those are the states that were stable in r²SCAN or might become so, and the hybrid hasn't tested any other charge. The valence-band top is the perfect cell's highest level, moved by HSE06's own step from its k-point to the true top, and the gap of 1.0 eV is HSE06's by our DFT code. These values leave out spin–orbit coupling, which narrows the ground state's gap by 0.03 eV. The step from the perfect cell's highest filled level to the valence-band top is 0.28 eV, by two HSE06 runs in our DFT code on r²SCAN's structures: the perfect supercell at its one k-point, and the crystal's own cell on a k-mesh. Having only one k-point shifts that level, usually downwards through the exact exchange, and counting the step from it cancels that error.", "As the Fermi level rises through the gap, the defect's charge goes from 0 to −1. (0/−1) is shallow: no deeper state of its hole was found, and a hydrogen-like model with a calculated band mass of 0.52 free-electron masses binds it by roughly 0.049 eV. No positive state was found to be stable in the gap.", "Counting from the valence-band top, the study from r²SCAN's energies, in the same gap, has (0/−1) shallow, about 0.049 eV from the valence-band top by a hydrogen-like model.", "At a charge of −1, it has 4 Se at 2.41 Å, where Sn had 4 Se at 2.58 Å."]}, "run_times": {"this_property": ["Our DFT code, r²SCAN single point (8 atoms, 4×4×4 k-mesh): 11 s on 4 vCPUs (AMD EPYC).", "Our DFT code, HSE06 single point with band energies, 2 runs (8 atoms, 75 k-points): 57 s (bands at 1 k-point) and 78 s (bands at 3 k-points) on 16 vCPUs (AMD EPYC).", "Our DFT code, HSE06 single point (8 atoms, 75 k-points): 39 s on 16 vCPUs (AMD EPYC).", "Our DFT code, r²SCAN single point with band energies (8 atoms, 5×5×5 k-mesh, bands at 4 k-points): 13 s on 4 vCPUs (AMD EPYC).", "Our DFT code, r²SCAN DFPT permittivity and Born charges with their ground state (8 atoms, 4×4×4 k-mesh): 3.1 min on 16 vCPUs (AMD EPYC).", "Our DFT code, r²SCAN DFPT Γ-point phonons with their ground state (8 atoms, 4×4×4 k-mesh): 12 min on 16 vCPUs (AMD EPYC).", "pydefect, finite-size charge corrections, 8 runs: 2 to 3 s each on 4 vCPUs (AMD EPYC), summing to 17 s.", "Our DFT code, HSE06 single point of the perfect supercell for the step to the valence-band top (48 atoms, 1 k-point): 30 s on 16 vCPUs (Intel Xeon).", "Our DFT code, HSE06 single point with band edges for the step to the valence-band top (8 atoms, 125 k-points): 35 s on 16 vCPUs (Intel Xeon).", "Its runs, timed or not, include those on the perfect crystal, and the semilocal search for the defect's structures."]}}